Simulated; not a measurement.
{"material": "amorphous SiO₂/largely crystalline HfO₂ with an oxide layer of 75% Li and 25% Dy", "family": "dipole layers between amorphous silica and largely crystalline hafnia", "design": {"dopant": "Li", "codopant": "Dy", "share": 25}, "added_cations_1e14_per_cm2": {"Dy": 1.81, "Li": 5.44}, "method": "Learned potentials made this structure. NEP89 quenched the two films, and PET-MAD relaxed them, and then, with every mass set to 25 u, melted the middle of the stack at 5000 K, held it at 3200 K for 4.5 ps, cooled it to 1400 K in 9 ps and then to 100 K, and relaxed it. r²SCAN in our DFT code at 500 eV (PAW, Γ point, dipole correction) then relaxed it for up to 12 steps, towards 0.12 eV/Å. Atoms tagged 0 stayed where the potentials put them, and those tagged 2 moved as one body. The undoped stacks' and crystalline oxides' values were calculated beforehand in our DFT code, with the same PAW files. A threshold shift is the vacuum step of a blank, which is the same stack with a layer of HfO₂, less this stack's. The learned potential is poor for open 4f shells, so it melted Y in place of Dy, and only the DFT relaxation tells the two apart. There Dy is trivalent, with its 4f electrons held in the core, so their levels are left out of the gap.", "check_against_measurements": "This method missed its check: for six elements, differences between mean shifts were 0.32 V off, where 0.25 was allowed and predicting no change gives 0.44. That supports a large change's direction, and not its size. The other quantities are unchecked. Measured with Dy alone, in other stacks: about −0.25 V from a 1 nm cap, of which an unknown share reached the interface (Van Elshocht et al., Journal of Vacuum Science and Technology B 27, 209, 2009). No measured shift was compared for Li.", "limits": "There is no silicon channel, gate metal or fixed charge, and the layer was put at the interface by hand. The potentials have no explicit long-range electrostatics. PET-MAD's energies favour large dipoles more than r²SCAN's do, so it probably exaggerates differences between layers. The slab's free faces can set its gap. The melt's height is fixed by an assumed volume for each oxide, which the added thickness mostly repeats.", "note": "This is one small glass. Its step scatters from glass to glass by 0.6 to 1.2 V, depending on the layer, so only the mean of many is a prediction. A state's shares are as our DFT code divides it among the atoms, and another division would give other shares.", "caution": "Some of these results are doubtful; see the notes after them.", "zero_of_the_shifts": "The blank only adds HfO₂ to HfO₂, which should shift nothing, yet its vacuum step lies 0.26 ± 0.05 V from that of the stack with no layer, for an unknown cause. So the zero of these shifts is unsure by about that much, and those from the blank were mostly more negative than the measured ones.", "threshold_shift_of_all_cells_V": {"mean": -0.707, "standard_error": 0.075, "cells": 128, "mean_from_the_stack_with_no_layer": -0.443}, "r2SCAN": {"vacuum_step_hafnia_less_silica_eV": -0.083, "slab_gap_eV": 4.058, "highest_filled_state_shares": {"Si": 0.0, "O": 0.95, "Hf": 0.05, "Dy": 0.0, "Li": 0.0}, "lowest_empty_state_shares": {"Si": 0.14, "O": 0.63, "Hf": 0.12, "Dy": 0.04, "Li": 0.07}, "threshold_shift_V": -1.769, "largest_force_left_eV_per_angstrom": 0.077, "dopants": {"Dy": {"effective_coordination_number": 4.6, "oxygen_bond_angstrom": 2.241, "share_of_its_oxygens_on_Si": 0.6, "share_of_its_oxygens_on_Hf": 0.6}, "Li": {"effective_coordination_number": 2.88, "oxygen_bond_angstrom": 1.948, "share_of_its_oxygens_on_Si": 0.85, "share_of_its_oxygens_on_Hf": 0.38}}, "Si_O_Si_bridges": 39, "oxygens_on_one_Si": 18, "O_O_bonds": 0}, "structure_from_the_learned_potentials": {"cell_angstrom": [10.5, 10.5, 28.0], "elements": "Si Si Si O O O O O Si O O O O O O O O O Si O Si O O O Si O O O O O Si O Si O O Si Si O Si Si Si O O O Si O O O Si O O Si O Si Si O O O O O O O O Si O O O Si Si O Si Si Hf O O Hf Hf O Hf O O O O O O Hf O Hf O Hf Hf O O Hf Hf O O O O Hf O O Hf O O O O Hf Hf Hf O Hf O O O O O Hf O O O O O Hf O Hf Hf O Hf O O O Hf O Hf O O O O O Hf O O O Dy O Li O Dy Li Li Li O O Li Li O O", "tags": "10100011001001011011010010101011010110001111011001101101000110010101100012212221222112122222121212221112112111221111212111212122111122222121112111111111111111", "positions_angstrom": [[5.373, 5.502, 11.538], [5.356, 6.507, 5.912], [5.592, 1.484, 9.26], [4.18, 5.397, 5.751], [1.628, 4.806, 5.68], [1.114, 8.47, 7.846], [7.738, 3.35, 11.306], [5.412, 2.182, 10.724], [8.049, 5.33, 6.124], [6.78, 2.412, 8.577], [9.316, 7.304, 15.188], [6.089, 2.103, 6.06], [2.906, 4.525, 7.976], [3.42, 9.366, 14.327], [0.042, 10.028, 6.048], [9.728, 2.178, 10.188], [5.439, 4.077, 12.383], [6.75, 5.894, 5.319], [3.187, 5.545, 9.248], [6.835, 6.028, 11.12], [1.043, 8.726, 6.254], [5.398, 8.029, 9.85], [2.514, 9.02, 5.695], [9.442, 9.755, 8.38], [0.696, 1.975, 9.414], [4.476, 9.098, 7.599], [4.687, 6.509, 12.576], [7.927, 3.803, 6.633], [1.612, 0.349, 12.341], [8.487, 1.21, 6.829], [9.089, 3.656, 10.548], [1.862, 0.996, 9.895], [0.017, 8.71, 9.004], [8.867, 7.88, 12.622], [3.513, 2.834, 6.039], [1.977, 10.242, 10.916], [9.38, 8.473, 14.019], [0.571, 7.324, 5.594], [4.574, 1.642, 6.412], [4.758, 7.742, 8.432], [4.646, 9.556, 15.387], [0.328, 9.184, 14.214], [3.548, 9.726, 10.866], [5.99, 9.284, 12.066], [0.358, 5.767, 6.033], [1.249, 3.462, 9.583], [0.848, 9.175, 10.32], [5.62, 6.753, 7.495], [9.351, 6.058, 8.559], [2.053, 5.601, 10.418], [8.764, 4.771, 9.371], [4.083, 9.208, 6.018], [4.612, 5.212, 10.034], [1.314, 4.273, 11.017], [9.804, 0.37, 7.252], [9.66, 7.361, 9.443], [4.896, 7.964, 5.293], [0.142, 5.61, 7.654], [4.504, 1.344, 8.017], [5.904, 10.468, 9.681], [1.928, 3.478, 12.223], [0.369, 1.413, 7.956], [4.37, 0.25, 5.594], [6.346, 2.792, 11.954], [9.456, 5.36, 5.298], [10.192, 4.512, 11.411], [3.315, 7.041, 8.599], [1.185, 4.768, 15.677], [5.178, 9.419, 10.732], [8.207, 6.273, 7.445], [3.06, 4.377, 6.352], [7.349, 2.369, 7.041], [8.625, 5.292, 15.301], [9.782, 5.156, 22.651], [6.285, 7.963, 22.706], [9.805, 7.629, 17.368], [1.035, 9.114, 22.275], [9.784, 10.406, 22.652], [8.033, 3.863, 22.28], [2.794, 8.971, 18.998], [1.034, 7.644, 20.884], [1.032, 5.12, 20.693], [2.782, 5.156, 22.646], [5.77, 0.166, 15.166], [5.308, 8.054, 15.588], [2.784, 1.28, 21.176], [6.344, 3.642, 18.551], [8.036, 9.113, 22.279], [6.28, 2.713, 22.707], [6.283, 1.277, 21.182], [1.033, 3.864, 22.274], [8.031, 2.392, 20.893], [6.236, 0.839, 19.09], [2.784, 6.53, 21.176], [8.044, 4.628, 18.543], [4.542, 10.369, 20.694], [5.089, 5.802, 16.873], [2.784, 7.966, 22.702], [4.539, 5.12, 20.695], [4.534, 3.864, 22.277], [0.86, 0.699, 16.943], [2.169, 1.3, 14.794], [1.102, 10.001, 18.624], [8.034, 7.643, 20.89], [8.042, 8.695, 17.127], [2.82, 5.08, 18.718], [8.033, 5.117, 20.696], [1.72, 9.897, 15.403], [7.625, 0.92, 14.828], [9.772, 2.087, 17.102], [4.536, 7.644, 20.888], [9.781, 1.278, 21.179], [2.768, 1.092, 19.017], [8.054, 0.951, 16.873], [1.004, 8.655, 16.908], [8.079, 6.154, 17.132], [8.033, 10.368, 20.697], [7.893, 10.256, 18.544], [6.283, 5.154, 22.653], [5.897, 8.918, 18.432], [9.516, 1.796, 14.914], [1.124, 3.481, 16.789], [1.032, 10.369, 20.692], [6.391, 7.453, 17.258], [9.787, 7.966, 22.702], [4.296, 10.219, 18.659], [4.537, 9.114, 22.277], [1.031, 2.393, 20.885], [0.859, 4.813, 18.56], [3.712, 10.082, 16.658], [6.307, 6.268, 19.062], [9.89, 6.233, 19.004], [6.285, 6.528, 21.18], [4.534, 2.394, 20.887], [9.783, 6.529, 21.178], [6.284, 10.404, 22.655], [2.785, 10.406, 22.645], [9.643, 0.999, 18.938], [2.782, 2.716, 22.7], [8.51, 3.75, 16.618], [4.837, 4.894, 18.598], [9.791, 3.545, 18.75], [9.784, 2.716, 22.704], [9.828, 8.972, 18.865], [0.763, 2.144, 13.515], [6.905, 5.487, 14.513], [6.599, 5.632, 9.288], [8.301, 9.727, 14.183], [4.664, 5.881, 14.675], [7.777, 9.492, 12.307], [3.281, 0.444, 13.284], [6.439, 7.51, 12.541], [0.542, 5.868, 16.77], [6.799, 1.863, 13.179], [2.303, 1.938, 16.64], [8.649, 6.495, 11.512], [2.649, 5.063, 15.139], [10.495, 4.51, 14.58]]}, "structure_after_r2SCAN": {"cell_angstrom": [10.5, 10.5, 28.0], "elements": "Si Si Si O O O O O Si O O O O O O O O O Si O Si O O O Si O O O O O Si O Si O O Si Si O Si Si Si O O O Si O O O Si O O Si O Si Si O O O O O O O O Si O O O Si Si O Si Si Hf O O Hf Hf O Hf O O O O O O Hf O Hf O Hf Hf O O Hf Hf O O O O Hf O O Hf O O O O Hf Hf Hf O Hf O O O O O Hf O O O O O Hf O Hf Hf O Hf O O O Hf O Hf O O O O O Hf O O O Dy O Li O Dy Li Li Li O O Li Li O O", "tags": "10100011001001011011010010101011010110001111011001101101000110010101100012212221222112122222121212221112112111221111212111212122111122222121112111111111111111", "positions_angstrom": [[5.336, 5.509, 11.495], [5.356, 6.507, 5.912], [5.583, 1.487, 9.256], [4.18, 5.397, 5.751], [1.628, 4.806, 5.68], [1.114, 8.47, 7.846], [7.7, 3.333, 11.314], [5.357, 2.217, 10.686], [8.049, 5.33, 6.124], [6.78, 2.412, 8.577], [9.148, 7.198, 15.078], [6.089, 2.103, 6.06], [2.906, 4.525, 7.976], [3.232, 9.298, 14.201], [0.042, 10.028, 6.048], [9.694, 2.181, 10.181], [5.363, 4.086, 12.346], [6.75, 5.894, 5.319], [3.171, 5.546, 9.245], [6.803, 5.994, 11.072], [1.043, 8.726, 6.254], [5.379, 8.047, 9.85], [2.514, 9.02, 5.695], [9.442, 9.755, 8.38], [0.669, 1.986, 9.417], [4.476, 9.098, 7.599], [4.628, 6.524, 12.5], [7.927, 3.803, 6.633], [1.533, 0.36, 12.331], [8.487, 1.21, 6.829], [9.046, 3.655, 10.544], [1.832, 1.016, 9.906], [0.017, 8.71, 9.004], [8.726, 7.856, 12.518], [3.513, 2.834, 6.039], [1.944, 10.255, 10.922], [9.227, 8.391, 13.941], [0.571, 7.324, 5.594], [4.574, 1.642, 6.412], [4.758, 7.742, 8.432], [4.461, 9.427, 15.263], [0.172, 9.104, 14.106], [3.512, 9.746, 10.832], [5.929, 9.295, 12.073], [0.358, 5.767, 6.033], [1.195, 3.483, 9.558], [0.832, 9.178, 10.317], [5.62, 6.753, 7.495], [9.351, 6.058, 8.559], [2.038, 5.593, 10.416], [8.735, 4.766, 9.352], [4.083, 9.208, 6.018], [4.6, 5.199, 9.992], [1.268, 4.274, 11.005], [9.804, 0.37, 7.252], [9.664, 7.36, 9.432], [4.896, 7.964, 5.293], [0.142, 5.61, 7.654], [4.504, 1.344, 8.017], [5.9, 10.481, 9.697], [1.841, 3.437, 12.199], [0.369, 1.413, 7.956], [4.37, 0.25, 5.594], [6.272, 2.801, 11.934], [9.456, 5.36, 5.298], [10.145, 4.539, 11.381], [3.315, 7.041, 8.599], [1.01, 4.654, 15.605], [5.136, 9.432, 10.731], [8.207, 6.273, 7.445], [3.06, 4.377, 6.352], [7.349, 2.369, 7.041], [8.459, 5.169, 15.22], [9.546, 4.986, 22.548], [6.049, 7.793, 22.604], [9.601, 7.509, 17.271], [0.799, 8.944, 22.173], [9.548, 10.236, 22.549], [7.796, 3.694, 22.177], [2.568, 8.805, 18.892], [0.798, 7.474, 20.782], [0.796, 4.95, 20.59], [2.546, 4.986, 22.544], [5.576, 0.055, 15.066], [5.123, 7.924, 15.441], [2.548, 1.111, 21.074], [6.098, 3.528, 18.411], [7.8, 8.943, 22.177], [6.044, 2.544, 22.604], [6.047, 1.107, 21.079], [0.797, 3.694, 22.172], [7.795, 2.223, 20.791], [6.008, 0.675, 18.979], [2.548, 6.36, 21.074], [7.811, 4.498, 18.436], [4.306, 10.2, 20.591], [4.875, 5.688, 16.749], [2.548, 7.796, 22.599], [4.303, 4.951, 20.592], [4.298, 3.694, 22.174], [0.645, 0.579, 16.862], [2.02, 1.245, 14.791], [0.89, 9.851, 18.528], [7.798, 7.473, 20.788], [7.833, 8.568, 17.024], [2.584, 5.018, 18.635], [7.797, 4.947, 20.594], [1.543, 9.808, 15.327], [7.452, 0.816, 14.772], [9.564, 1.954, 17.035], [4.3, 7.475, 20.786], [9.545, 1.108, 21.077], [2.543, 0.93, 18.891], [7.848, 0.832, 16.792], [0.792, 8.543, 16.798], [7.88, 6.029, 17.021], [7.797, 10.198, 20.594], [7.671, 10.111, 18.447], [6.047, 4.984, 22.551], [5.669, 8.753, 18.313], [9.344, 1.678, 14.836], [0.951, 3.373, 16.719], [0.796, 10.2, 20.59], [6.192, 7.316, 17.131], [9.551, 7.796, 22.6], [4.08, 10.042, 18.559], [4.301, 8.944, 22.175], [0.795, 2.223, 20.783], [0.628, 4.689, 18.476], [3.525, 9.904, 16.552], [6.098, 6.125, 18.944], [9.655, 6.091, 18.902], [6.049, 6.358, 21.078], [4.298, 2.225, 20.785], [9.547, 6.359, 21.076], [6.048, 10.234, 22.553], [2.549, 10.237, 22.543], [9.412, 0.854, 18.851], [2.546, 2.546, 22.598], [8.303, 3.622, 16.518], [4.605, 4.791, 18.48], [9.565, 3.407, 18.656], [9.548, 2.546, 22.602], [9.613, 8.823, 18.773], [0.63, 2.128, 13.52], [6.749, 5.376, 14.432], [6.597, 5.529, 9.258], [8.141, 9.633, 14.136], [4.496, 5.765, 14.566], [7.727, 9.486, 12.212], [3.158, 0.498, 13.336], [6.383, 7.522, 12.545], [0.321, 5.744, 16.669], [6.663, 1.848, 13.15], [2.109, 1.816, 16.684], [8.588, 6.441, 11.47], [2.469, 4.96, 15.056], [10.342, 4.357, 14.492]]}, "notes_on_the_results": {"known_limit": "Where our DFT code holds a lanthanide's 4f shell in the core, it uses pslibrary's PAW files with an added f projector. That projector was set by agreement with VASP, so a repeat in VASP isn't wholly independent. "}, "run_times": ["melt and quench of 2 cells with the learned potential PET-MAD, 64 runs (158 atoms): 2,567 to 4,824 s each on 4 vCPUs (AMD EPYC, Intel Xeon).", "r²SCAN relaxation in our DFT code, 128 runs (158 atoms): 110 to 700 s each on 16 vCPUs (AMD EPYC, Intel Xeon).", "HSE06 single point in our DFT code, 4 runs (158 atoms): 462 to 659 s each on 16 vCPUs (AMD EPYC)."]}